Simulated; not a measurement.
{"formula": "C17H18O4S", "space_group": "P2_1", "property": "spin–orbit splittings at the band edges", "method": {"name": "r²SCAN with spin–orbit coupling", "program": "dft", "known_error": "In our tests on 11 semiconductors with no atom heavier than tellurium, r²SCAN's split-off energies were typically 5% under the measured ones (in Carrier and Wei, arXiv:cond-mat/0403409), while its gaps are usually too narrow, and its spin splittings have had only one test against measurement (Sakano et al., arXiv:1205.3005)."}, "notes": ["The bands, and so the gap, were made self-consistent with spin–orbit coupling, with no atom moved.", "Coordinates of k are in the reciprocal axes of the conventional cell.", "The remaining notes are on the crystal's structure and ground state.", "In a crystal of molecules, the gap in r²SCAN+rVV10 was typically 35 to 45% narrower than by G₀W₀ in our tests."], "structure": {"cell": {"a": 5.669, "b": 8.191, "c": 15.794, "beta": 92.43}, "sites": [["C", "2a", 0.0257, 0.0173, 0.4155], ["C", "2a", 0.0364, 0.2339, 0.9845], ["C", "2a", 0.057, 0.5, 0.6771], ["C", "2a", 0.1223, 0.3238, 0.6912], ["C", "2a", 0.1124, 0.4695, 0.438], ["C", "2a", 0.1369, 0.4358, 0.5248], ["C", "2a", 0.1294, 0.2407, 0.0671], ["C", "2a", 0.1601, 0.1489, 0.9243], ["C", "2a", 0.2746, 0.413, 0.3817], ["C", "2a", 0.3189, 0.3318, 0.5533], ["C", "2a", 0.3425, 0.2766, 0.6447], ["C", "2a", 0.3437, 0.165, 0.0901], ["C", "2a", 0.3728, 0.0704, 0.9454], ["C", "2a", 0.4647, 0.3182, 0.4115], ["C", "2a", 0.4625, 0.0787, 0.0283], ["C", "2a", 0.4463, 0.1769, 0.1786], ["C", "2a", 0.4823, 0.2753, 0.4964], ["H", "2a", 0.0352, 0.0443, 0.5843], ["H", "2a", 0.0267, 0.7467, 0.3296], ["H", "2a", 0.0402, 0.1463, 0.4324], ["H", "2a", 0.0837, 0.0354, 0.2817], ["H", "2a", 0.0346, 0.3056, 0.115], ["H", "2a", 0.1297, 0.7928, 0.0332], ["H", "2a", 0.2039, 0.967, 0.4237], ["H", "2a", 0.2115, 0.5762, 0.692], ["H", "2a", 0.2532, 0.444, 0.3151], ["H", "2a", 0.3615, 0.1432, 0.6459], ["H", "2a", 0.3349, 0.2505, 0.2183], ["H", "2a", 0.3784, 0.7328, 0.8205], ["H", "2a", 0.3722, 0.5178, 0.9545], ["H", "2a", 0.376, 0.6963, 0.4803], ["H", "2a", 0.4056, 0.7827, 0.2667], ["H", "2a", 0.4664, 0.0057, 0.8974], ["H", "2a", 0.4046, 0.7758, 0.6316], ["H", "2a", 0.467, 0.0564, 0.2077], ["O", "2a", 0.1321, -0.0039, 0.7783], ["O", "2a", 0.171, 0.2958, 0.7828], ["O", "2a", 0.2049, 0.6657, 0.1822], ["O", "2a", 0.4514, 0.8477, 0.3161], ["S", "2a", 0.0475, 0.1398, 0.8198]], "relaxed_in": "r²SCAN+rVV10", "starting_structure": "a measured one from the Crystallography Open Database"}, "values": {"r²SCAN_gap_without_the_coupling_eV": 3.74, "r²SCAN_gap_with_the_coupling_eV": 3.74, "valence_top_at": "near k = (0.17, 0, 0)", "conduction_bottom_at": "zone-boundary point k = (0.5, 0, 0)", "valence_spin_splitting_meV": 0, "conduction_spin_splitting_meV": 0, "conduction_spin_splitting_coefficient_α_eV_Å": "under 0.05"}, "ground_state": {"method": "r²SCAN+rVV10", "program": "dft", "energy_above_hull_meV_per_atom": 180, "magnetic_order": "none"}, "notes_on_the_results": {"notes": ["Without the coupling, neither edge is a threefold level that lies clear of the other bands, so no split-off energy is given.", "Spins at the valence edge: the band's two branches lie within 1 meV of each other. The edge lies 0.185 Å⁻¹ from Γ, where time reversal makes them meet, and 6.0 meV higher than the band there. That is more than the splitting, so the edge has been moved by something else, and no linear coefficient describes it.", "Spins at the conduction edge: the band's two branches lie within 1 meV of each other. Near the zone-boundary point k = (0.5, 0, 0) they have no splitting that is linear in k, or one with a coefficient under 0.05 eV Å.", "The remaining notes are on the crystal's structure and ground state.", "Its volume ends 7% smaller than in the measured structure from which it began. The calculation leaves out thermal and zero-point expansion."]}, "run_times": {"this_property": ["r²SCAN single point, 2 runs (80 atoms): 13 s (12 k-points) and 58 s (60 k-points) on 16 vCPUs (Intel Xeon).", "r²SCAN single point with band energies, 2 runs (80 atoms, 12 k-points): 24 s (bands at 34 k-points) and 73 s (bands at 58 k-points) on 16 vCPUs.", "r²SCAN+SOC single point with band energies (80 atoms, 12 k-points, with a search for the band edges over many further k-points): 5.5 min on 16 vCPUs (Intel Xeon).", "Together these used 2.2 vCPU-hours."]}}